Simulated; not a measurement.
{"formula": "LuY3O6", "space_group": "C2", "property": "point defect", "of": {"defect": "Lu vacancy", "site": ["Lu", "2a", 0, 0.498, 0]}, "method": {"name": "r²SCAN supercell at one k-point, searched from several starting structures in PBEsol, corrected for its size, and set against HSE06's band edges", "program": "VASP 6.6.1, with our DFT code for the band edges and the permittivity, and pydefect 0.10.1 for the correction", "known_error": "This sort of defect wasn't checked systematically, but donors' levels deeper than 0.1 eV were 0.4 eV from measured ones on average, and anion vacancies' 0.6 eV, and localised holes were up to 0.8 eV too deep; formation energies were 0.5 eV off for Schottky and Frenkel pairs, nearly all in halides, and a like calculation of neutral oxygen vacancies was 0.8 eV off."}, "notes": ["At a charge of −1 or above, the vacancy's holes can bond the anions around it in many ways. So further starting structures brought those anions together, or moved one towards the empty site. The most promising new structures, if any, were also relaxed in r²SCAN, and count where it finds them clearly lower. A still lower one isn't ruled out.", "The remaining notes are on the crystal's structure and ground state.", "The gap in r²SCAN is typically 20 to 30% too narrow, by our tests."], "caution": "Some of these results are doubtful; see the notes after them.", "values": {"host_band_gap_eV": 5.59, "stable_charges": null, "transition_levels": [{"charges": "-1/-2", "above_valence_band_eV": null, "below_conduction_band_eV": null}, {"charges": "-2/-3", "above_valence_band_eV": 1.93, "below_conduction_band_eV": 3.66, "kind": "hole localised at the defect"}], "formation_energy_with_fermi_level_at_valence_band_top_eV": {"+3": 3.76, "+2": 4.04, "+1": 4.95, "0": 6.02, "-1": null, "-2": 9.11, "-3": 11.04}, "formation_energy_with_fermi_level_in_mid_gap_eV": 2.66, "growth_for_these_energies": {"favours_the_defect": "most", "chemical_potentials_from_elements_at_0_K_eV": {"Lu": -8.0}, "in_equilibrium_with": ["O₂ gas at 1000 K and 1 bar", "solid Lu₂O₃ from the Materials Project"]}, "opposite_growth": {"chemical_potentials_from_elements_at_0_K_eV": {"Lu": 0.0}, "in_equilibrium_with": ["elemental Lu"], "adds_to_formation_energy_eV": 8.0}, "unpaired_electrons": {"-2": 1, "-3": 0}, "capture_of_a_carrier": {"charge_before": -2, "captures": "electron", "zero_phonon_line_eV": 3.66, "relaxation_energy_eV": 1.11, "mean_phonon_energy_meV": 47, "huang_rhys_factor": 23.6, "classical_barrier_to_nonradiative_capture_eV": 1.47, "emission_peak_if_radiative_eV": 2.55, "emission_width_at_300_K_eV": 0.63}}, "structure": {"cell": {"a": 14.913, "b": 10.548, "c": 10.543, "beta": 134.99}, "sites": [["Lu", "2a", 0, 0, 0], ["Lu", "2a", 0, 0.498, 0], ["Lu", "4c", 0.249, 0.2819, 0.2166], ["Y", "2b", 0, 0.0636, 0.5], ["Y", "2b", 0, 0.5656, 0.5], ["Y", "4c", 0.0009, 0.2808, 0.2478], ["Y", "4c", 0.0005, 0.7827, 0.7504], ["Y", "4c", 0.2174, 0.5319, 0.4671], ["Y", "4c", 0.2187, 0.0319, 0.969], ["Y", "4c", 0.249, 0.7819, 0.2809], ["O", "4c", 0.0959, 0.6501, 0.2038], ["O", "4c", 0.0981, 0.4119, 0.4879], ["O", "4c", 0.0995, 0.1517, 0.995], ["O", "4c", 0.1017, 0.9104, 0.7087], ["O", "4c", 0.128, 0.9249, 0.2778], ["O", "4c", 0.1285, 0.423, 0.9793], ["O", "4c", 0.1301, 0.1409, 0.4787], ["O", "4c", 0.1305, 0.6427, 0.7814], ["O", "4c", 0.1395, 0.8818, 0.0202], ["O", "4c", 0.1409, 0.1842, 0.7626], ["O", "4c", 0.1417, 0.3798, 0.2587], ["O", "4c", 0.1432, 0.6863, 0.5239]], "relaxed_in": "r²SCAN", "starting_structure": "a guess, made by putting other elements into another crystal's structure, and relaxing or resizing it with learned potentials"}, "ground_state": {"method": "r²SCAN", "program": "our DFT code", "energy_above_hull_meV_per_atom": 2, "magnetic_order": "none"}, "notes_on_the_results": {"notes": ["Charges from +3 to −3 were calculated, in a supercell of 80 atoms whose images lie 10.5 Å apart. There, at one mean-value k-point, away from Γ, VASP relaxed 59 defect structures with PBEsol, and then, with r²SCAN, the best at each charge that the defect held. A relaxation stops, often at its first step in the second functional, once it is predicted to gain under 4 meV more in the first or 8 meV in the second, and that gain is counted. One that runs out of steps may have up to 50 meV left. The size correction (after Kumagai and Oba) uses a static permittivity of 12.7 to 12.9 by axis. Of three sites it is on the one that is lowest at a charge of −3, by 0.00 and 0.02 eV in PBEsol. Its other charges were started only there, and on another site its levels may differ.", "Aligned by the mean electrostatic potential, HSE06's valence-band top lies 0.84 eV below r²SCAN's, and its conduction-band bottom 0.24 eV above r²SCAN's, whose gap is 4.51 eV with the supercell's settings. Unless it is said below, a deep level stays put while those edges move, so its depth changes by that edge's shift.", "The level (−1/−2) isn't given: a further hole may well be held like the one before it, but this method can't show how deeply. At the level (−2/−3) the hole is localised on a single O (one with 1 Lu and 2 Y neighbours). Its energy is taken from the orbital that it empties, in the distorted cell with that orbital filled, since r²SCAN would spread it out, and moves with the valence-band top from r²SCAN to HSE06.", "At a charge of −3, its 6 nearest O (at first 2.21 to 2.30 Å away) move about 0.3 Å outwards. At a charge of 0, with one unpaired electron and 88% of the atoms' spin on two O, its 6 nearest O (at first 2.21 to 2.30 Å away) move by up to 0.3 Å outwards and 0.2 Å inwards, and two O have formed a bond of 1.37 Å. At a charge of +1, one O atom nearby moves 2.4 Å, into the empty site, and then has 2 O at 1.48 Å. At a charge of +2, with one unpaired electron and 58% of the atoms' spin on two O, one O atom nearby moves 2.7 Å, into the empty site, and then has 2 O at 1.43 Å. At a charge of +3, with two unpaired electrons and 83% of the atoms' spin on four O, one O atom nearby moves 1.2 Å towards the site, and then has 1 O at 1.39 Å, while 2 other O atoms move 0.9 Å, and 4 atoms have between them formed 2 O–O bonds of 1.35 to 1.39 Å. At a charge of −2 the defect has the localised hole. 73% of its orbital is on one O, with 8% on another O nearby. The first O's bond to Lu, of 2.13 Å, lengthens by 0.07 Å, and its 2 bonds to Y, of 2.19 Å, lengthen by 0.17 Å.", "These energies put the crystal 2 meV per atom above its competing phases of other formulas, which is within the functional's error, so it is taken as level with them, which narrows the chemical potentials' range or fixes them.", "At a charge of −2 the defect can capture an electron from the conduction-band bottom, which frees 3.66 eV. The atoms then move, by 2.7 amu^½ Å in mass-weighted distance, and give 1.11 eV to phonons, so the emission peaks at 2.55 eV. Of that relaxation, 0.35 eV is the correction for the cell's size, mostly for the ions' polarisation beyond it. The motion and its forces are only those within the cell. By the forces that set off that motion, the phonons' mean energy is 47 meV, and so the Huang–Rhys factor is 24. That makes the band 0.54 eV wide at half its height in the cold, and 0.63 eV at 300 K. The two states' parabolas cross 1.5 eV up, which is the classical barrier to capture without light. Any error in HSE06's gap passes into these energies. Stiff modes rule the phonons' mean energy, so the Huang–Rhys factor is a lower bound. The electron is taken from its band's edge, though by this method it first traps itself in this crystal, by perhaps 0.42 eV, which would lower the zero-phonon line by as much. In our tests in GaN, this method's emission peaks were 0.15 to 0.9 eV too low.", "These further numbers aren't settled. A state at a charge of −1 isn't counted, since this method can't put a further, loosely held hole on the same footing as the trapped first one. If it is counted, then by r²SCAN's own states, at +3, +2, +1, 0, −1, −2 and −3, without the trapped one, the metastable (−1/−2) lies 1.54 eV above the valence-band top, and (0/−2) lies 1.67 eV above the valence-band top.", "By this method a hole also traps itself in the perfect crystal, by 0.49 eV, so no more than the rest of its depth binds it to the defect. Whether a charge more positive than −1 is stable isn't known, since that turns on an energy that this method can't give.", "These numbers aren't settled, and are only for information. The charges that came out stable are +3, +2, +1, 0, −2 and −3. With the Fermi level at the valence-band top, the formation energy came out at 8.86 eV or less at a charge of −1. A bound isn't a run's energy, but that of the next charge with a weakly bound carrier added. Counted from the valence-band top, the runs put the level (+3/+2) at 0.28 eV, the level (+2/+1) at 0.92 eV, the level (+1/0) at 1.07 eV and the level (0/−2) at 1.54 eV.", "O₂ is taken as no richer than at 1000 K and 1 bar, and all else is at 0 K. With the Fermi level less than 1.91 eV below the conduction-band bottom its energy is below zero, so it would form until it had pushed the Fermi level back.", "The size correction reaches 1.6 eV, so the energy at a charge of −3 is less sure. Each charge's spin was chosen at a k-point that splits degenerate levels, and in PBEsol unless another came close there, so a higher one may be the true one. Only the nearest neighbours are listed, so longer bonds may be left out. HSE06 often makes so wide a gap too narrow, by a few tenths of an eV or, in the widest, by over 2 eV, so levels may lie further from one edge or both than is given, and one just inside the true gap may be missed. The edges' error also passes into the formation energies of charged states, and of those with a shallow or localised carrier."]}, "run_times": {"this_property": ["Our DFT code, r²SCAN single point (40 atoms, 24 k-points): 16 s on 16 vCPUs (AMD EPYC).", "Our DFT code, HSE06 single point with band energies (40 atoms, 2×2×2 k-mesh, bands at 2 k-points): 5.1 min on 16 vCPUs (AMD EPYC).", "Our DFT code, r²SCAN single point with band energies (40 atoms, 32 k-points, bands at 4 k-points): 25 s on 16 vCPUs (AMD EPYC).", "Our DFT code, r²SCAN DFPT Γ-point phonons, permittivity and Born charges with their ground state (40 atoms, 24 k-points, further k-points of its own for the field's response): 5.0 min on 16 vCPUs (AMD EPYC).", "pydefect, finite-size charge corrections, 77 runs: 2 to 4 s each on 4 vCPUs, summing to 3.0 min.", "Its runs, timed or not, include those on the perfect crystal, and any on an element, but not those behind its hull of competing phases."]}}